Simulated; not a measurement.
{"formula": "Y3Ru2Ga9", "space_group": "Immm", "property": "plasma frequency and Fermi velocity", "method": {"name": "r²SCAN", "program": "The DFT code and BoltzTraP2 26.3.1", "known_error": "In our tests on 28 metals, its plasma frequencies missed the measured ones by 13% in the median and were mostly too high, most of all in the magnets Fe and FeSn, at 1.7 and 2.6 times the measured."}, "notes": ["BoltzTraP2 interpolated the bands from 356 irreducible k-points. The sums over the Fermi surface are at 300 K, without spin–orbit coupling. The plasma frequency is Drude's, unscreened. All electrons are taken to have one mean free path λ, which isn't calculated. Correlations that make electrons heavier are left out."], "structure": {"cell": {"a": 4.202, "b": 9.408, "c": 12.471}, "sites": [["Y", "2a", 0, 0, 0], ["Y", "4i", 0, 0, 0.3005], ["Ru", "4h", 0, 0.1746, 0.5], ["Ga", "2d", 0.5, 0, 0.5], ["Ga", "8l", 0, 0.2831, 0.1316], ["Ga", "8l", 0, 0.3638, 0.347]], "relaxed_in": "r²SCAN", "starting_structure": "a calculated one from the Alexandria database"}, "values": {"plasma_frequency_eV": 2.41, "rms_fermi_velocity_1e5_m_per_s": 3.54, "resistivity_times_mean_free_path_1e-16_ohm_m2": 35.3, "lowest_plasma_frequency_eV": 1.68, "highest_plasma_frequency_eV": 3.02, "resistivity_times_mean_free_path_along_best_axis_1e-16_ohm_m2": 23.6, "resistivity_times_mean_free_path_along_worst_axis_1e-16_ohm_m2": 71.3}, "ground_state": {"method": "r²SCAN", "program": "dft", "energy_above_hull_meV_per_atom": 13, "magnetic_order": "none"}, "notes_on_the_results": {"notes": ["The plasma frequency is 3.02 eV along a, 2.34 along c and 1.68 along b, with a root mean square of 2.41. On their own k-mesh, these sums have 0.31 states per eV and atom at the Fermi level.", "The resistivity times λ is 23.6 × 10⁻¹⁶ Ω m² along a, 35.1 along c and 71.3 along b, with a harmonic mean of 35.3."]}, "run_times": {"this_property": ["r²SCAN single point with band energies, 5 runs (14 atoms, 288 k-points): from 10 s (bands at 54 k-points) to 35 s (bands at 320 k-points) on 16 vCPUs, summing to 2.1 min.", "BoltzTraP2, band interpolation and Boltzmann transport, 3 runs (14 atoms, 6 bands): from 3 s (54 irreducible k-points) to 3 s (356 irreducible k-points) on 4 vCPUs (Intel Xeon), summing to 9 s.", "Together these used 34 vCPU-minutes."]}}